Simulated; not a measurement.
{"formula": "BaTiO3", "space_group": "Pm-3m", "property": "relaxed structure and ground state", "method": {"name": "SCAN", "program": "VASP 6.6.1", "in_general": "The crystal is relaxed with density functional theory in VASP, a plane-wave PAW code, using SCAN, a meta-GGA functional, with spin. DFT starts from a learned potential's guess (PET-MAD or PET-OMat) where that lies near the starting structure, and from the starting structure too where the guess goes far. A few collinear magnetic orders are tried wherever a moment survives, and the relaxation keeps the starting symmetry unless such an order lowers it. All this is at 0 K, for perfectly ordered crystals, without zero-point energy, spin–orbit coupling, a Hubbard U or long-range dispersion forces. VASP gives the energies, forces and stresses, and our own optimiser moves the atoms and the cell, with the stress corrected for the finite cutoff."}, "structure": {"cell": {"a": 3.989}, "sites": [["Ba", "1a", 0, 0, 0], ["Ti", "1b", 0.5, 0.5, 0.5], ["O", "3c", 0, 0.5, 0.5]], "relaxed_in": "SCAN", "starting_structure": "a calculated one from the Materials Project", "before_relaxation": {"space_group": "Pm-3m", "cell": {"a": 3.993}, "sites": [["Ba", "1a", 0, 0, 0], ["Ti", "1b", 0.5, 0.5, 0.5], ["O", "3c", 0, 0.5, 0.5]]}}, "values": {"volume_Å3_per_atom": 12.7, "density_g_per_cm3": 6.1, "formation_energy_eV_per_atom": -3.444, "band_gap_eV": 2.17, "least_direct_gap_eV": 2.29, "magnetic_order": "none"}, "measured": ["Measured at 298 K, in space group P4mm: a = 3.990 Å and c = 4.023 Å (Aimi et al., Journal of the Ceramic Society of Japan, 2020; COD 1559964). The relaxed volume is 0.9% smaller. The relaxed crystal is more symmetric than the measured one: its cell's shape differs by strains of up to 0.6%, and its atoms are displaced by up to 0.11 Å."], "notes_on_the_results": {"notes": ["Relaxed BaTiO₃: space group Pm-3m, 5 atoms in the primitive cell, 12.70 Å³ per atom, 6.10 g/cm³", "Neighbours: Ba has 12 O at 2.82 Å [BaO₁₂ cuboctahedron]. Ti has 6 O at 1.99 Å [TiO₆ octahedron]. O has 2 Ti at 1.99 Å (180° apart) and 4 Ba at 2.82 Å. The shortest Ba–Ti distance is 3.45 Å, Ba–Ba 3.99 Å and Ti–Ti 3.99 Å.", "Formation energy: −3.444 eV per atom, from bcc Ba (space group Im-3m), ω-Ti (space group P6/mmm, ferrimagnetic in SCAN, unlike the real metal; SCAN puts this form 27 meV per atom lower than hcp Ti) and O₂ molecules.", "Magnetism: no moments survive from a start with parallel spins.", "Band gap (SCAN): 2.17 eV, indirect, from R to Γ. The least direct gap is 2.29 eV, at Γ."]}, "run_times": {"this_calculation": ["The learned potential PET-MAD, first guess at the structure, which DFT may not use (5 atoms): 10 s on 4 vCPUs (AMD EPYC).", "VASP, SCAN single point, 2 runs (5 atoms): 63 s (5×5×5 k-mesh, spin-polarised, light settings) and 65 s (500 k-points) on 4 vCPUs (AMD EPYC).", "The learned potential PET-OMat, finite-difference Hessian to precondition DFT's relaxation (5 atoms): 8 s on 4 vCPUs (AMD EPYC).", "VASP, SCAN relaxation (5 atoms, 5×5×5 k-mesh, 3 steps): 95 s on 4 vCPUs (Intel Xeon).", "VASP, SCAN single point with band energies (5 atoms, 128 k-points, bands at 49 k-points): 1.9 min on 4 vCPUs (AMD EPYC).", "Together these used 24 vCPU-minutes."]}}